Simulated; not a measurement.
{"material": "amorphous SiO₂/largely crystalline HfO₂ with an oxide layer of 50% B and 50% V", "family": "dipole layers between amorphous silica and largely crystalline hafnia", "design": {"dopant": "B", "codopant": "V", "share": 50}, "added_cations_1e14_per_cm2": {"B": 3.63, "V": 3.63}, "method": "Learned potentials made this structure. NEP89 quenched the two films, and PET-MAD relaxed them, and then, with every mass set to 25 u, melted the middle of the stack at 5000 K, held it at 3200 K for 4.5 ps, cooled it to 1400 K in 9 ps and then to 100 K, and relaxed it. r²SCAN at 500 eV (PAW, Γ point, dipole correction) then relaxed it for up to 12 steps, towards 0.12 eV/Å. Atoms tagged 0 stayed where the potentials put them, and those tagged 2 moved as one body. The undoped stacks' and crystalline oxides' values were calculated beforehand in the DFT code, with the same PAW files. A threshold shift is the vacuum step of a blank, which is the same stack with a layer of HfO₂, less this stack's.", "check_against_measurements": "This method missed its check: for six elements, differences between mean shifts were 0.32 V off, where 0.25 was allowed and predicting no change gives 0.44. That supports a large change's direction, and not its size. The other quantities are unchecked. No measured shift was compared for B. No measured shift was compared for V.", "limits": "There is no silicon channel, gate metal or fixed charge, and the layer was put at the interface by hand. The potentials have no explicit long-range electrostatics. PET-MAD's energies favour large dipoles more than r²SCAN's do, so it probably exaggerates differences between layers. The slab's free faces can set its gap. The melt's height is fixed by an assumed volume for each oxide, which the added thickness mostly repeats.", "note": "This is one small glass. Its step scatters from glass to glass by 0.6 to 1.2 V, depending on the layer, so only the mean of many is a prediction. A state's shares are as the DFT code divides it among the atoms, and another division would give other shares.", "zero_of_the_shifts": "The blank only adds HfO₂ to HfO₂, which should shift nothing, yet its vacuum step lies 0.26 ± 0.05 V from that of the stack with no layer, for an unknown cause. So the zero of these shifts is unsure by about that much, and those from the blank were mostly more negative than the measured ones. This layer's mean shift is negative from the blank and positive from the stack with no layer, so the calculation doesn't show which way it moves a threshold.", "threshold_shift_of_all_cells_V": {"mean": -0.164, "standard_error": 0.074, "cells": 119, "mean_from_the_stack_with_no_layer": 0.111}, "r2SCAN": {"vacuum_step_hafnia_less_silica_eV": -0.095, "slab_gap_eV": 1.683, "highest_filled_state_shares": {"O": 0.95, "Si": 0.0, "Hf": 0.05, "B": 0.0, "V": 0.0}, "lowest_empty_state_shares": {"O": 0.23, "Si": 0.0, "Hf": 0.02, "B": 0.01, "V": 0.75}, "threshold_shift_V": -1.171, "largest_force_left_eV_per_angstrom": 0.286, "dopants": {"B": {"effective_coordination_number": 2.96, "oxygen_bond_angstrom": 1.363, "share_of_its_oxygens_on_Si": 0.45, "share_of_its_oxygens_on_Hf": 0.36}, "V": {"effective_coordination_number": 3.58, "oxygen_bond_angstrom": 1.706, "share_of_its_oxygens_on_Si": 0.2, "share_of_its_oxygens_on_Hf": 0.53}}, "Si_O_Si_bridges": 44, "oxygens_on_one_Si": 8, "O_O_bonds": 0}, "structure_from_the_learned_potentials": {"cell_angstrom": [10.5, 10.5, 29.0], "elements": "O O Si O O O O O O Si Si O Si Si Si O O O Si O O O Si O O O Si Si O O Si O O O Si O Si O O Si O O O O O Si O Si O Si Si O O Si Si Si O O O O O Si O O O O Si Si O O O O Hf O O Hf Hf O O Hf O O O Hf O O O O O O O O O Hf O O O Hf Hf O O Hf O Hf O O Hf O Hf O Hf O O O Hf O Hf Hf O O O O O Hf Hf O Hf Hf Hf Hf O O O O O O Hf O O O O Hf O O O O B O V V O O O B O O O V O O B O O V O O O B", "tags": "011110111000001011111011111000010110111000100010011000110110111011010101211221211111222112112222112221111222212121111222221121121111112211222222111111111111111111111111", "positions_angstrom": [[4.499, 5.243, 7.936], [1.736, 3.307, 9.906], [7.875, 2.253, 12.775], [7.009, 7.194, 12.929], [2.781, 7.931, 11.471], [5.368, 9.921, 7.766], [8.211, 0.696, 13.102], [9.482, 0.156, 10.269], [0.177, 5.653, 9.992], [0.792, 3.009, 8.587], [7.914, 2.068, 6.313], [8.447, 5.785, 8.446], [2.76, 0.124, 5.572], [0.438, 2.083, 5.802], [9.246, 6.366, 9.707], [2.792, 8.955, 5.159], [1.284, 4.822, 12.124], [9.44, 7.981, 9.534], [0.591, 5.71, 13.316], [8.194, 6.051, 10.885], [0.132, 8.7, 11.683], [0.823, 3.657, 5.418], [4.146, 8.218, 10.649], [5.789, 1.389, 9.742], [7.92, 9.012, 11.377], [6.668, 9.542, 13.713], [1.132, 0.656, 13.385], [3.788, 9.513, 7.96], [1.086, 4.467, 7.868], [6.609, 2.054, 5.308], [2.963, 7.455, 5.99], [4.886, 6.882, 10.024], [4.731, 3.863, 5.682], [6.494, 2.434, 11.978], [4.388, 5.387, 9.55], [4.02, 1.155, 5.154], [1.496, 4.828, 10.518], [1.327, 7.15, 13.433], [5.271, 8.844, 11.634], [8.201, 5.135, 6.989], [9.337, 1.757, 5.559], [6.716, 5.608, 6.42], [0.599, 1.197, 11.947], [8.079, 3.522, 7.017], [2.84, 0.066, 7.192], [6.01, 0.874, 8.182], [5.16, 4.066, 10.186], [5.057, 2.26, 5.84], [9.622, 5.495, 6.219], [9.944, 1.608, 10.854], [5.368, 2.567, 10.835], [3.342, 8.028, 7.467], [1.396, 0.926, 5.112], [5.08, 5.308, 6.407], [1.554, 8.386, 12.419], [8.042, 6.057, 12.473], [7.493, 1.018, 7.503], [0.141, 0.469, 14.665], [7.816, 2.934, 14.27], [1.676, 6.366, 6.006], [2.862, 5.518, 10.056], [6.697, 8.658, 12.357], [10.034, 2.48, 9.48], [4.261, 6.503, 5.609], [3.679, 9.357, 9.572], [9.529, 6.072, 13.09], [0.707, 5.04, 6.356], [9.388, 9.105, 10.719], [0.707, 1.94, 7.384], [1.942, 9.766, 13.172], [5.08, 1.998, 7.453], [1.931, 10.161, 20.115], [9.079, 4.662, 22.349], [5.564, 10.167, 20.244], [7.473, 2.684, 18.305], [3.828, 2.075, 23.454], [7.328, 2.076, 23.456], [7.323, 10.311, 18.315], [5.577, 6.024, 23.829], [2.258, 8.907, 18.487], [3.76, 2.678, 18.358], [3.903, 7.779, 18.184], [8.963, 7.502, 19.975], [8.928, 8.962, 18.472], [0.324, 8.798, 22.073], [9.08, 3.22, 23.878], [3.827, 8.798, 22.07], [1.653, 9.356, 16.462], [5.39, 9.555, 16.456], [3.832, 6.076, 21.871], [9.937, 3.978, 16.421], [9.032, 2.633, 11.732], [7.322, 8.797, 22.071], [9.072, 9.91, 22.356], [7.326, 6.078, 21.871], [9.073, 0.776, 23.829], [3.579, 5.158, 18.004], [0.311, 6.57, 19.822], [5.575, 9.914, 22.359], [7.332, 3.548, 22.063], [2.077, 3.217, 23.872], [0.312, 1.116, 19.771], [5.619, 2.156, 19.999], [5.627, 3.494, 18.469], [8.892, 4.951, 20.098], [0.328, 6.078, 21.869], [5.58, 4.664, 22.348], [5.576, 0.779, 23.835], [0.324, 7.321, 23.459], [9.455, 8.914, 16.279], [3.826, 7.322, 23.459], [0.419, 2.567, 18.322], [9.072, 8.466, 23.883], [5.587, 7.456, 20.019], [9.264, 3.741, 18.418], [2.177, 7.465, 20.004], [7.299, 6.356, 19.663], [0.326, 2.075, 23.453], [2.076, 6.022, 23.825], [3.83, 3.546, 22.061], [2.076, 0.775, 23.826], [0.324, 0.827, 21.87], [7.362, 5.144, 17.795], [7.423, 1.159, 19.779], [7.322, 7.322, 23.46], [0.408, 5.149, 18.496], [2.022, 3.726, 18.695], [2.076, 9.909, 22.354], [5.579, 9.024, 18.545], [3.864, 6.36, 19.72], [5.591, 4.899, 19.991], [9.154, 2.258, 20.032], [2.258, 4.941, 20.277], [10.345, 0.158, 17.885], [3.834, 0.827, 21.872], [2.076, 8.465, 23.882], [3.813, 1.144, 19.799], [2.057, 2.202, 20.137], [7.323, 0.828, 21.872], [0.328, 3.547, 22.059], [5.573, 8.469, 23.888], [2.08, 4.661, 22.348], [9.076, 6.024, 23.827], [5.578, 3.222, 23.874], [7.302, 4.739, 13.008], [0.76, 4.84, 14.628], [7.512, 4.257, 14.269], [4.783, 1.111, 14.325], [3.595, 4.806, 16.188], [0.15, 10.057, 16.248], [5.502, 4.487, 16.53], [3.791, 10.305, 18.354], [1.909, 4.016, 16.461], [0.6, 4.267, 15.861], [5.572, 1.718, 16.897], [4.047, 2.333, 11.818], [3.406, 6.189, 15.513], [3.804, 2.303, 13.594], [3.948, 3.703, 14.489], [7.472, 0.501, 15.35], [6.808, 4.968, 16.535], [7.484, 5.061, 15.37], [7.252, 7.795, 18.152], [5.752, 0.537, 15.811], [9.134, 10.185, 20.186], [0.338, 8.105, 18.457], [2.183, 1.814, 13.875], [7.51, 0.042, 14.069]]}, "structure_after_r2SCAN": {"cell_angstrom": [10.5, 10.5, 29.0], "elements": "O O Si O O O O O O Si Si O Si Si Si O O O Si O O O Si O O O Si Si O O Si O O O Si O Si O O Si O O O O O Si O Si O Si Si O O Si Si Si O O O O O Si O O O O Si Si O O O O Hf O O Hf Hf O O Hf O O O Hf O O O O O O O O O Hf O O O Hf Hf O O Hf O Hf O O Hf O Hf O Hf O O O Hf O Hf Hf O O O O O Hf Hf O Hf Hf Hf Hf O O O O O O Hf O O O O Hf O O O O B O V V O O O B O O O V O O B O O V O O O B", "tags": "011110111000001011111011111000010110111000100010011000110110111011010101211221211111222112112222112221111222212121111222221121121111112211222222111111111111111111111111", "positions_angstrom": [[4.499, 5.243, 7.936], [1.743, 3.338, 9.9], [7.762, 2.218, 12.76], [6.914, 6.933, 12.792], [3.155, 7.95, 11.632], [5.368, 9.921, 7.766], [7.906, 0.616, 12.975], [9.464, 0.065, 10.282], [0.221, 5.65, 9.934], [0.792, 3.009, 8.587], [7.914, 2.068, 6.313], [8.447, 5.785, 8.446], [2.76, 0.124, 5.572], [0.438, 2.083, 5.802], [9.28, 6.331, 9.691], [2.792, 8.955, 5.159], [1.284, 4.919, 12.125], [9.463, 7.94, 9.53], [0.636, 5.879, 13.297], [8.259, 5.907, 10.848], [0.538, 8.704, 11.428], [0.823, 3.657, 5.418], [4.366, 8.245, 10.612], [5.814, 1.392, 9.738], [8.325, 8.738, 11.704], [6.762, 9.247, 13.772], [1.154, 0.633, 13.342], [3.788, 9.513, 7.96], [1.086, 4.467, 7.868], [6.609, 2.054, 5.308], [2.963, 7.455, 5.99], [4.983, 6.87, 9.96], [4.731, 3.863, 5.682], [6.411, 2.617, 11.98], [4.393, 5.402, 9.543], [4.02, 1.155, 5.154], [1.519, 4.857, 10.522], [1.499, 7.238, 13.437], [5.641, 8.894, 11.386], [8.201, 5.135, 6.989], [9.337, 1.757, 5.559], [6.716, 5.608, 6.42], [0.615, 1.156, 11.905], [8.079, 3.522, 7.017], [2.84, 0.066, 7.192], [6.01, 0.874, 8.182], [5.1, 4.054, 10.159], [5.057, 2.26, 5.84], [9.622, 5.495, 6.219], [9.924, 1.527, 10.847], [5.323, 2.567, 10.804], [3.342, 8.028, 7.467], [1.396, 0.926, 5.112], [5.08, 5.308, 6.407], [1.822, 8.428, 12.399], [8.196, 6.036, 12.435], [7.493, 1.018, 7.503], [0.086, 0.324, 14.523], [7.655, 2.791, 14.304], [1.676, 6.366, 6.006], [2.876, 5.574, 10.063], [6.868, 8.481, 12.356], [10.059, 2.425, 9.489], [4.261, 6.503, 5.609], [3.717, 9.34, 9.574], [9.66, 6.464, 12.945], [0.707, 5.04, 6.356], [9.593, 9.016, 10.747], [0.707, 1.94, 7.384], [2.107, 9.838, 13.134], [5.08, 1.998, 7.453], [1.862, 9.949, 19.939], [9.013, 4.43, 22.173], [5.5, 9.948, 20.062], [7.437, 2.424, 18.121], [3.762, 1.843, 23.278], [7.262, 1.844, 23.28], [7.266, 10.069, 18.136], [5.511, 5.792, 23.654], [2.188, 8.692, 18.32], [3.705, 2.52, 18.212], [3.84, 7.571, 18.028], [8.909, 7.279, 19.813], [8.872, 8.714, 18.298], [0.258, 8.566, 21.897], [9.014, 2.988, 23.702], [3.761, 8.565, 21.894], [1.586, 9.142, 16.285], [5.312, 9.338, 16.294], [3.766, 5.844, 21.695], [9.863, 3.762, 16.222], [8.964, 2.482, 11.723], [7.256, 8.564, 21.896], [9.006, 9.678, 22.18], [7.26, 5.846, 21.695], [9.007, 0.544, 23.653], [3.402, 5.024, 17.82], [0.256, 6.328, 19.648], [5.509, 9.682, 22.183], [7.266, 3.315, 21.887], [2.011, 2.985, 23.696], [0.252, 0.897, 19.606], [5.574, 1.928, 19.836], [5.609, 3.248, 18.329], [8.857, 4.726, 19.932], [0.262, 5.846, 21.694], [5.514, 4.432, 22.172], [5.51, 0.547, 23.659], [0.258, 7.089, 23.283], [9.387, 8.706, 16.094], [3.76, 7.09, 23.283], [0.362, 2.335, 18.131], [9.006, 8.234, 23.708], [5.526, 7.242, 19.866], [9.211, 3.508, 18.247], [2.108, 7.266, 19.845], [7.241, 6.139, 19.528], [0.26, 1.842, 23.277], [2.01, 5.79, 23.65], [3.764, 3.314, 21.885], [2.01, 0.543, 23.65], [0.258, 0.595, 21.694], [7.311, 4.905, 17.706], [7.38, 0.914, 19.605], [7.256, 7.089, 23.284], [0.34, 4.927, 18.29], [1.947, 3.507, 18.519], [2.01, 9.677, 22.178], [5.52, 8.793, 18.385], [3.791, 6.162, 19.572], [5.507, 4.683, 19.816], [9.102, 2.038, 19.864], [2.162, 4.739, 20.096], [10.29, -0.068, 17.714], [3.768, 0.595, 21.696], [2.01, 8.233, 23.706], [3.746, 0.939, 19.626], [1.989, 1.999, 19.965], [7.257, 0.595, 21.697], [0.262, 3.315, 21.883], [5.507, 8.236, 23.712], [2.014, 4.429, 22.172], [9.01, 5.792, 23.652], [5.512, 2.99, 23.698], [7.898, 4.597, 13.048], [0.58, 5.017, 14.62], [7.664, 4.151, 14.304], [4.745, 0.943, 14.208], [3.508, 4.661, 16.063], [0.085, 9.846, 16.082], [5.422, 4.378, 16.445], [3.712, 10.103, 18.182], [1.834, 3.841, 16.209], [0.507, 4.185, 15.708], [5.463, 1.49, 16.841], [3.992, 2.201, 11.721], [3.336, 6.036, 15.366], [3.796, 2.182, 13.506], [4.013, 3.584, 14.352], [7.398, 0.396, 15.293], [6.726, 4.833, 16.459], [7.426, 5.01, 15.316], [7.19, 7.55, 17.987], [5.671, 0.348, 15.721], [9.076, 9.96, 20.001], [0.276, 7.853, 18.273], [2.146, 1.831, 13.866], [7.425, -0.096, 14.025]]}, "run_times": ["melt and quench of 2 cells with the learned potential PET-MAD, 64 runs (168 atoms): 3,073 to 8,856 s each on 4 vCPUs (AMD EPYC, Intel Xeon).", "r²SCAN relaxation, 128 runs (168 atoms): 133 to 904 s each on 16 vCPUs (AMD EPYC, Intel Xeon).", "HSE06 single point, 4 runs (168 atoms): 426 to 1,150 s each on 16 vCPUs (AMD EPYC, Intel Xeon)."]}